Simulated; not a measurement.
{"series": "Guests in place of Ru at the coincidence interface of RuAl(110) with Ti(0001)", "what_changes": "the guest", "about": "These values are gathered from the members' own records, and the series may have further members that aren't given here. A pair of members is compared in the methods that have both. The methods disagree on it if two put it in opposite orders, each by more than any stated margin, and it's otherwise too close to tell if one is within that margin. Signs are counted likewise. A percentage is null where the mean size is within the margin. Agreement between methods doesn't show that they're right.", "quantities": [{"quantity": "segregation energy, in eV: the guest's lowest form at the interface less its lowest in the bulk, so negative where it's bound", "methods_and_checks": [{"for": ["Al in place of Ru", "Si in place of Ru", "P in place of Ru"], "about": "r²SCAN relaxations, from a learned potential's search, with the other methods as single points on those structures, scaled to their own lattices. They're at 0 K, with one guest in a small periodic cell. A guest is kept to its named sort of site, in the bulk too, though it may prefer another. In our tests on 6 cases at interfaces, twice the area moved the lowest segregation energy by 0.04 eV on average (8% of the mean size, and at most 0.11 eV), and the change in the work of separation by 0.07 eV on average (8% of the mean size, and at most 0.18 eV). Harder searches on other potentials found a form over 0.05 eV lower, in the bulk or at the interface, in none of 20 random cases, and on the faces in 4 of 20. None of those tests had a compound wire or SiO2. The perfect crystal's energy, from which a segregation energy counts, is corrected to a cell of 432 sites, by r²SCAN's change there, in every method. Too few measurements could be compared to pass or fail our segregation energies at interfaces. Against the only one, a loosely measured enthalpy at Al's interface with Al₂O₃, r²SCAN bound the guest too weakly, by 57% of the measured size."}, {"for": ["S in place of Ru", "Cl in place of Ru", "Cu in place of Ru"], "about": "r²SCAN relaxations, from a learned potential's search, with the other methods as single points on those structures, scaled to their own lattices. They're at 0 K, with one guest in a small periodic cell. A guest is kept to its named sort of site, in the bulk too, though it may prefer another. In our tests on 6 cases at interfaces, twice the area moved the lowest segregation energy by 0.04 eV on average (8% of the mean size, and at most 0.11 eV), and the change in the work of separation by 0.07 eV on average (8% of the mean size, and at most 0.18 eV). Harder searches on other potentials found a form over 0.05 eV lower, in the bulk or at the interface, in none of 20 random cases, and on the faces in 4 of 20. None of those tests had a compound wire or SiO2. Too few measurements could be compared to pass or fail our segregation energies at interfaces. Against the only one, a loosely measured enthalpy at Al's interface with Al₂O₃, r²SCAN bound the guest too weakly, by 57% of the measured size."}, {"for": ["Mn in place of Ru"], "about": "r²SCAN relaxations, from a learned potential's search, with the other methods as single points on those structures, scaled to their own lattices. They're at 0 K, with one guest in a small periodic cell. A guest is kept to its named sort of site, in the bulk too, though it may prefer another. In our tests on 6 cases at interfaces, twice the area moved the lowest segregation energy by 0.04 eV on average (8% of the mean size, and at most 0.11 eV), and the change in the work of separation by 0.07 eV on average (8% of the mean size, and at most 0.18 eV). Harder searches on other potentials found a form over 0.05 eV lower, in the bulk or at the interface, in none of 20 random cases, and on the faces in 4 of 20. None of those tests had a compound wire or SiO2. Too few measurements could be compared to pass or fail our segregation energies at interfaces. Against the only one, a loosely measured enthalpy at Al's interface with Al₂O₃, r²SCAN bound the guest too weakly, by 57% of the measured size."}], "members": [{"member": "Al in place of Ru", "note": "Some forms at the interface were set aside, since their host stayed below the clean cell's energy without the guest. So that cell isn't its own lowest form. A form at the interface that relaxed about 0.2 eV lower isn't counted, since in it the host took a lower form of its own, whose gain isn't in that figure.", "r²SCAN": 0.24, "PBEsol": 0.18, "RPBE": 0.21}, {"member": "Si in place of Ru", "r²SCAN": 0.03, "PBEsol": -0.05, "RPBE": -0.03}, {"member": "P in place of Ru", "r²SCAN": -0.33, "PBEsol": -0.42, "RPBE": -0.38}, {"member": "S in place of Ru", "r²SCAN": -1.2, "PBEsol": -1.27, "RPBE": -1.13}, {"member": "Cl in place of Ru", "note": "Some forms at the interface were set aside, since their host stayed below the clean cell's energy without the guest. So that cell isn't its own lowest form. A form at the interface that relaxed about 1.0 eV lower isn't counted, since in it the host took a lower form of its own, whose gain isn't in that figure.", "r²SCAN": -1.28, "PBEsol": -1.41, "RPBE": -1.2}, {"member": "Mn in place of Ru", "r²SCAN": 0.12, "PBEsol": 0.07, "RPBE": 0.1}, {"member": "Cu in place of Ru", "r²SCAN": 0.08, "PBEsol": 0.06, "RPBE": 0.07}], "agreement": {"margin": 0.05, "PBEsol against r²SCAN": {"on_each_member's_sign": {"agree": 6, "disagree": 0, "too_close_to_tell": 1}, "on_each_pair's_order": {"agree": 19, "disagree": 0, "too_close_to_tell": 2}, "mean_difference": -0.0714, "mean_absolute_difference_as_percent_of_the_mean_size": 15.2, "mean_absolute_difference_in_changes_between_members_as_percent_of_their_mean_size": 5.7}, "RPBE against r²SCAN": {"on_each_member's_sign": {"agree": 6, "disagree": 0, "too_close_to_tell": 1}, "on_each_pair's_order": {"agree": 19, "disagree": 0, "too_close_to_tell": 2}, "mean_difference": -0.00286, "mean_absolute_difference_as_percent_of_the_mean_size": 9.8, "mean_absolute_difference_in_changes_between_members_as_percent_of_their_mean_size": 8.9}}}, {"quantity": "change in the ideal work of separation, in eV for each guest, when the interface is parted into two free faces, with the guest on the face of the wire", "methods_and_checks": [{"for": ["Al in place of Ru", "Si in place of Ru", "P in place of Ru", "S in place of Ru", "Cl in place of Ru", "Cu in place of Ru"], "about": "r²SCAN relaxations, from a learned potential's search, with the other methods as single points on those structures, scaled to their own lattices. They're at 0 K, with one guest in a small periodic cell. A guest is kept to its named sort of site, in the bulk too, though it may prefer another. In our tests on 6 cases at interfaces, twice the area moved the lowest segregation energy by 0.04 eV on average (8% of the mean size, and at most 0.11 eV), and the change in the work of separation by 0.07 eV on average (8% of the mean size, and at most 0.18 eV). Harder searches on other potentials found a form over 0.05 eV lower, in the bulk or at the interface, in none of 20 random cases, and on the faces in 4 of 20. None of those tests had a compound wire or SiO2. This sort missed its lab check, of the sign of a guest's effect on adhesion. With the guest in the lowest form that counted on either face, r²SCAN (in some cases r²SCAN+rVV10) had the right sign in 12 of 13 cases where it lowers a measured adhesion, and in 6 of 11 where it raises one (3 of 11 before we found values on oxides' faces unsound, and stopped counting them). With the guest kept on the wire's face those were 9 of 13 and 9 of 11. Most of the measurements are loose, and a bare face can be far more reactive than a real one."}, {"for": ["Mn in place of Ru"], "about": "r²SCAN relaxations, from a learned potential's search, with the other methods as single points on those structures, scaled to their own lattices. They're at 0 K, with one guest in a small periodic cell. A guest is kept to its named sort of site, in the bulk too, though it may prefer another. In our tests on 6 cases at interfaces, twice the area moved the lowest segregation energy by 0.04 eV on average (8% of the mean size, and at most 0.11 eV), and the change in the work of separation by 0.07 eV on average (8% of the mean size, and at most 0.18 eV). Harder searches on other potentials found a form over 0.05 eV lower, in the bulk or at the interface, in none of 20 random cases, and on the faces in 4 of 20. None of those tests had a compound wire or SiO2. This sort missed its lab check, of the sign of a guest's effect on adhesion. With the guest in the lowest form that counted on either face, r²SCAN (in some cases r²SCAN+rVV10) had the right sign in 12 of 13 cases where it lowers a measured adhesion, and in 6 of 11 where it raises one (3 of 11 before we found values on oxides' faces unsound, and stopped counting them). With the guest kept on the wire's face those were 9 of 13 and 9 of 11. Most of the measurements are loose, and a bare face can be far more reactive than a real one."}], "members": [{"member": "Al in place of Ru", "note": "Some forms at the interface were set aside, since their host stayed below the clean cell's energy without the guest. So that cell isn't its own lowest form. A form at the interface that relaxed about 0.2 eV lower isn't counted, since in it the host took a lower form of its own, whose gain isn't in that figure. In r²SCAN, PBEsol and RPBE, on the faces, the cell without the guest is magnetic, and the guest can change its moments. The clean RuAl parts more easily within itself, so this isn't where the joint would break, and its own atoms may also gain by staying on the other face.", "r²SCAN": -1.27, "PBEsol": -1.33, "RPBE": -1.17}, {"member": "Si in place of Ru", "note": "In r²SCAN, PBEsol and RPBE, on the faces, the cell without the guest is magnetic, and the guest can change its moments. The clean RuAl parts more easily within itself, so this isn't where the joint would break, and its own atoms may also gain by staying on the other face.", "r²SCAN": -1.45, "PBEsol": -1.41, "RPBE": -1.29}, {"member": "P in place of Ru", "note": "In r²SCAN, PBEsol and RPBE, on the faces, the cell without the guest is magnetic, and the guest can change its moments. The clean RuAl parts more easily within itself, so this isn't where the joint would break, and its own atoms may also gain by staying on the other face.", "r²SCAN": -1.67, "PBEsol": -1.55, "RPBE": -1.44}, {"member": "S in place of Ru", "note": "In r²SCAN, PBEsol and RPBE, on the faces, the cell without the guest is magnetic, and the guest can change its moments. The clean RuAl parts more easily within itself, so this isn't where the joint would break, and its own atoms may also gain by staying on the other face.", "r²SCAN": -1.64, "PBEsol": -1.37, "RPBE": -1.58}, {"member": "Cl in place of Ru", "note": "Some forms at the interface were set aside, since their host stayed below the clean cell's energy without the guest. So that cell isn't its own lowest form. A form at the interface that relaxed about 1.0 eV lower isn't counted, since in it the host took a lower form of its own, whose gain isn't in that figure. In r²SCAN, PBEsol and RPBE, on the faces, the cell without the guest is magnetic, and the guest can change its moments. The clean RuAl parts more easily within itself, so this isn't where the joint would break, and its own atoms may also gain by staying on the other face.", "r²SCAN": -3.41, "PBEsol": -2.98, "RPBE": -3.31}, {"member": "Mn in place of Ru", "r²SCAN": -0.68, "PBEsol": -0.44, "RPBE": -0.49}, {"member": "Cu in place of Ru", "note": "In r²SCAN, PBEsol and RPBE, on the faces, the cell without the guest is magnetic, and the guest can change its moments. The clean RuAl parts more easily within itself, so this isn't where the joint would break, and its own atoms may also gain by staying on the other face.", "r²SCAN": -0.61, "PBEsol": -0.68, "RPBE": -0.63}], "agreement": {"margin": 0.05, "PBEsol against r²SCAN": {"on_each_member's_sign": {"agree": 7, "disagree": 0}, "on_each_pair's_order": {"agree": 17, "disagree": 1, "too_close_to_tell": 3}, "mean_difference": 0.139, "mean_absolute_difference_as_percent_of_the_mean_size": 11.5, "mean_absolute_difference_in_changes_between_members_as_percent_of_their_mean_size": 22.0}, "RPBE against r²SCAN": {"on_each_member's_sign": {"agree": 7, "disagree": 0}, "on_each_pair's_order": {"agree": 19, "disagree": 1, "too_close_to_tell": 1}, "mean_difference": 0.117, "mean_absolute_difference_as_percent_of_the_mean_size": 8.0, "mean_absolute_difference_in_changes_between_members_as_percent_of_their_mean_size": 10.0}}}, {"quantity": "change in the ideal work of separation, in eV for each guest, when the interface is parted into two free faces, with the guest on the face of the other material", "methods_and_checks": ["r²SCAN relaxations, from a learned potential's search, with the other methods as single points on those structures, scaled to their own lattices. They're at 0 K, with one guest in a small periodic cell. A guest is kept to its named sort of site, in the bulk too, though it may prefer another. In our tests on 6 cases at interfaces, twice the area moved the lowest segregation energy by 0.04 eV on average (8% of the mean size, and at most 0.11 eV), and the change in the work of separation by 0.07 eV on average (8% of the mean size, and at most 0.18 eV). Harder searches on other potentials found a form over 0.05 eV lower, in the bulk or at the interface, in none of 20 random cases, and on the faces in 4 of 20. None of those tests had a compound wire or SiO2. This sort missed its lab check, of the sign of a guest's effect on adhesion. With the guest in the lowest form that counted on either face, r²SCAN (in some cases r²SCAN+rVV10) had the right sign in 12 of 13 cases where it lowers a measured adhesion, and in 6 of 11 where it raises one (3 of 11 before we found values on oxides' faces unsound, and stopped counting them). With the guest kept on the wire's face those were 9 of 13 and 9 of 11. Most of the measurements are loose, and a bare face can be far more reactive than a real one."], "members": [{"member": "P in place of Ru", "note": "In r²SCAN, PBEsol and RPBE, on the faces, the cell without the guest is magnetic, and the guest can change its moments. The clean RuAl parts more easily within itself, so this isn't where the joint would break, and its own atoms may also gain by staying on the other face.", "r²SCAN": -2.18, "PBEsol": -2.0, "RPBE": -2.1}, {"member": "S in place of Ru", "note": "In r²SCAN, PBEsol and RPBE, on the faces, the cell without the guest is magnetic, and the guest can change its moments. The clean RuAl parts more easily within itself, so this isn't where the joint would break, and its own atoms may also gain by staying on the other face.", "r²SCAN": -3.39, "PBEsol": -3.05, "RPBE": -3.22}, {"member": "Cl in place of Ru", "note": "Some forms at the interface were set aside, since their host stayed below the clean cell's energy without the guest. So that cell isn't its own lowest form. A form at the interface that relaxed about 1.0 eV lower isn't counted, since in it the host took a lower form of its own, whose gain isn't in that figure. In r²SCAN, PBEsol and RPBE, on the faces, the cell without the guest is magnetic, and the guest can change its moments. The clean RuAl parts more easily within itself, so this isn't where the joint would break, and its own atoms may also gain by staying on the other face.", "r²SCAN": -4.5, "PBEsol": -4.06, "RPBE": -4.33}], "agreement": {"margin": 0.05, "all methods": {"on_each_member's_sign": {"agree": 3, "disagree": 0}, "on_each_pair's_order": {"agree": 3, "disagree": 0}}, "PBEsol against r²SCAN": {"on_each_member's_sign": {"agree": 3, "disagree": 0}, "on_each_pair's_order": {"agree": 3, "disagree": 0}, "mean_difference": 0.32, "mean_absolute_difference_as_percent_of_the_mean_size": 9.5, "mean_absolute_difference_in_changes_between_members_as_percent_of_their_mean_size": 11.2}, "RPBE against r²SCAN": {"on_each_member's_sign": {"agree": 3, "disagree": 0}, "on_each_pair's_order": {"agree": 3, "disagree": 0}, "mean_difference": 0.14, "mean_absolute_difference_as_percent_of_the_mean_size": 4.2, "mean_absolute_difference_in_changes_between_members_as_percent_of_their_mean_size": 3.9}}}]}